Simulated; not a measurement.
{"formula": "Hf3Zr3AuSb2", "space_group": "P-62m", "property": "Bader charges", "method": {"name": "r²SCAN, with Bader's analysis of the density", "program": "our DFT code", "known_error": "In our tests on over 100 crystals, our DFT code's and VASP's mean charges of an element differed by 0.01 e in the median, and by about 0.3 e at most, in perchlorates, where our DFT code's match a calculation with all the electrons."}, "notes": ["A Bader charge is not an oxidation state: in a salt it's usually smaller, and in an alloy it also counts how the atoms share the space.", "Our own script averages the atoms' charges, and gives any maximum of the density on a bond between two like atoms of a non-metal or metalloid to those atoms.", "Electrons between the atoms, as in an electride, count as an atom's unless the density has a maximum there.", "The values leave out spin–orbit coupling."], "values": {"mean_charges_e": {"Hf": 1.09, "Zr": 1.03, "Au": -2.59, "Sb": -1.88}, "mean_basin_volumes_Å3": {"Hf": 17.7, "Zr": 18.1, "Au": 27.9, "Sb": 30.7}}, "structure": {"cell": {"a": 7.747, "c": 3.784}, "sites": [["Hf", "3f", 0.2517, 0, 0], ["Zr", "3g", 0.5934, 0, 0.5], ["Au", "1b", 0, 0, 0.5], ["Sb", "2c", "1/3", "2/3", 0]], "relaxed_in": "r²SCAN", "starting_structure": "a calculated one from the Open Quantum Materials Database"}, "ground_state": {"method": "r²SCAN", "program": "our DFT code", "energy_above_hull_meV_per_atom": 0, "magnetic_order": "none"}, "run_times": {"this_property": ["Our DFT code, r²SCAN single point with Bader charges (9 atoms, 637 k-points): 64 s on 4 vCPUs (AMD EPYC)."]}}